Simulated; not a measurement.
{"series": "Ions by the loss of X from B(NH3)X3, in the gas", "what_changes": "the ligand X", "about": "These values are gathered from the members' own records, and the series may have further members that aren't given here. A pair of members is compared in the methods that have both. The methods disagree on it if two put it in opposite orders, each by more than any stated margin, and it's otherwise too close to tell if one is within that margin. Signs are counted likewise. A percentage is null where the mean size is within the margin. Agreement between methods doesn't show that they're right.", "quantities": [{"quantity": "the threshold at 0 K of dissociative attachment, with the electron on what is lost, in eV"}, {"quantity": "the threshold at 0 K of dissociative ionisation, in eV", "methods_and_checks": ["A threshold is the least energy that an electron has to bring for the parts at rest, with no barrier or resonance calculated, and a negative one means that the step gives out energy. Single points in PySCF, in a triple-zeta basis with diffuse functions (quadruple zeta for CCSD(T)), on ωB97X-D3(BJ) structures, with a shared spin–orbit shift and, unless the value is vertical, zero-point energy. A member may never have been made. Each ion has the lowest form that any start reached. Other isomers weren't searched for, and may lie lower. The check that follows covers only the members that are marked as within it. On 16 measured thresholds of dissociative ionisation (of halomethanes, three hydrides and three carbonyls), ωB97M-V is off by a mean of 0.25 eV (2.1%), which passes the limit of 3% that was set beforehand, as do its trends."], "members": [{"member": "e⁻ + BH3(NH3) → BH2(NH3)⁺ + H + 2 e⁻ (X = H)", "ωB97M-V": 9.92, "PBE0-D3(BJ)": 9.92, "r²SCAN-D4": 9.97, "B2GP-PLYP-D3(BJ)": 9.81, "CCSD(T)": 9.94}, {"member": "e⁻ + BMe3(NH3) → BMe2(NH3)⁺ + CH3 + 2 e⁻ (X = Me)", "ωB97M-V": 8.65, "PBE0-D3(BJ)": 8.61, "r²SCAN-D4": 8.45, "B2GP-PLYP-D3(BJ)": 8.56, "CCSD(T)": 8.74}, {"member": "e⁻ + BF3(NH3) → BF2(NH3)⁺ + F + 2 e⁻ (X = F)", "note": "BF2(NH3)⁺ keeps 1 imaginary mode, of up to 93i cm⁻¹, which pushing the atoms that way didn't remove.", "ωB97M-V": 12.66, "PBE0-D3(BJ)": 12.58, "r²SCAN-D4": 12.69, "B2GP-PLYP-D3(BJ)": 12.65, "CCSD(T)": 12.74}, {"member": "e⁻ + BCl3(NH3) → BCl2(NH3)⁺ + Cl + 2 e⁻ (X = Cl)", "ωB97M-V": 10.53, "PBE0-D3(BJ)": 10.53, "r²SCAN-D4": 10.52, "B2GP-PLYP-D3(BJ)": 10.44, "CCSD(T)": 10.55}], "agreement": {"margin": 0.05, "all methods": {"on_each_member's_sign": {"agree": 4, "disagree": 0}, "on_each_pair's_order": {"agree": 6, "disagree": 0}}, "PBE0-D3(BJ) against ωB97M-V": {"on_each_member's_sign": {"agree": 4, "disagree": 0}, "on_each_pair's_order": {"agree": 6, "disagree": 0}, "mean_difference": -0.03, "mean_absolute_difference_as_percent_of_the_mean_size": 0.3, "mean_absolute_difference_in_changes_between_members_as_percent_of_their_mean_size": 2.2}, "r²SCAN-D4 against ωB97M-V": {"on_each_member's_sign": {"agree": 4, "disagree": 0}, "on_each_pair's_order": {"agree": 6, "disagree": 0}, "mean_difference": -0.0325, "mean_absolute_difference_as_percent_of_the_mean_size": 0.7, "mean_absolute_difference_in_changes_between_members_as_percent_of_their_mean_size": 6.3}, "B2GP-PLYP-D3(BJ) against ωB97M-V": {"on_each_member's_sign": {"agree": 4, "disagree": 0}, "on_each_pair's_order": {"agree": 6, "disagree": 0}, "mean_difference": -0.075, "mean_absolute_difference_as_percent_of_the_mean_size": 0.7, "mean_absolute_difference_in_changes_between_members_as_percent_of_their_mean_size": 2.4}, "CCSD(T) against ωB97M-V": {"on_each_member's_sign": {"agree": 4, "disagree": 0}, "on_each_pair's_order": {"agree": 6, "disagree": 0}, "mean_difference": 0.0525, "mean_absolute_difference_as_percent_of_the_mean_size": 0.5, "mean_absolute_difference_in_changes_between_members_as_percent_of_their_mean_size": 2.1}}}, {"quantity": "the threshold at 0 K of dissociative attachment, with the electron on what remains, in eV"}]}